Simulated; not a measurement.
{"formula": "Mg3V2Al18", "space_group": "Fd-3m", "property": "plasma frequency and Fermi velocity", "method": {"name": "r²SCAN", "program": "The DFT code and BoltzTraP2 26.3.1", "known_error": "In our tests on 28 metals, its plasma frequencies missed the measured ones by 13% in the median and were mostly too high, most of all in the magnets Fe and FeSn, at 1.7 and 2.6 times the measured."}, "notes": ["BoltzTraP2 interpolated the bands from 195 irreducible k-points. The sums over the Fermi surface are at 300 K, without spin–orbit coupling. The plasma frequency is Drude's, unscreened. All electrons are taken to have one mean free path λ, which isn't calculated. Correlations that make electrons heavier are left out."], "values": {"plasma_frequency_eV": 2.39, "rms_fermi_velocity_1e5_m_per_s": 3.02, "resistivity_times_mean_free_path_1e-16_ohm_m2": 29.0}, "structure": {"origin_choice": 2, "cell": {"a": 14.478}, "sites": [["Mg", "8a", 0.125, 0.125, 0.125], ["Mg", "16c", 0, 0, 0], ["V", "16d", 0.5, 0.5, 0.5], ["Al", "48f", 0.4856, 0.125, 0.125], ["Al", "96g", 0.0584, 0.0584, 0.3257]], "relaxed_in": "r²SCAN", "starting_structure": "a calculated one from the Materials Project"}, "ground_state": {"method": "r²SCAN", "program": "dft", "energy_above_hull_meV_per_atom": 0, "magnetic_order": "none"}, "notes_on_the_results": {"notes": ["On their own k-mesh, these sums have 0.39 states per eV and atom at the Fermi level."]}, "run_times": {"this_property": ["r²SCAN single point with band energies, 9 runs (46 atoms, 4×4×4 k-mesh): from 12 s (bands at 10 k-points) to 70 s (bands at 320 k-points) on 16 vCPUs (AMD EPYC), summing to 6.4 min.", "BoltzTraP2, band interpolation and Boltzmann transport, 5 runs (46 atoms): from 2 s (9 bands, 10 irreducible k-points) to 5 s (12 bands, 195 irreducible k-points) on 4 vCPUs (AMD EPYC), summing to 15 s.", "Together these used 1.7 vCPU-hours."]}}